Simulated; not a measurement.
{"formula": "Zr2NiIr", "space_group": "P2_1/m", "property": "relaxed structure and formation energy", "method": {"name": "r²SCAN", "program": "dft", "known_error": "On alloys and other crystals with few anions or none in our tests, it missed measured formation enthalpies by 0.05 eV per atom and volumes by 1.5% on average. Its competing phases and elements may have used any of our builds. Put on one zero, their energies agreed within 0.13 meV per atom in nine of ten, but about one magnetic run in fifty ended in another state."}, "notes": ["A learned potential took the relaxation's first steps, and DFT finished it. No distortion of lower symmetry was looked for, except any that an order of spins or orbitals brings, so the crystal may be unstable against one.", "The values with spin–orbit coupling rest on a further run, with no atom moved. All the others leave it out.", "The hull is built from a list of measured and predicted phases of these elements, in the same method. Most of those were relaxed by a learned potential and then loosely by DFT, which in a few left the potential's cell as it was.", "In our tests the cohesive energies of 22 transition metals missed by 0.4 eV per atom on average, and a compound carries its elements' errors in proportion.", "The states at the Fermi level are averaged over about 0.1 eV.", "A label such as Zr1 counts that element's sites, in the structure's order.", "The formation energy is relative to ω-Zr (lower in r²SCAN than its usual form), ferromagnetic fcc Ni and fcc Ir."], "values": {"formation_energy_eV_per_atom": -0.736, "energy_above_hull_meV_per_atom": 0, "cohesive_energy_eV_per_atom": 6.53, "band_gap_eV": 0.0, "states_at_fermi_level_per_eV_per_atom": 0.75, "unenhanced_sommerfeld_coefficient_mJ_per_K2_per_mol_of_atoms": 1.77, "density_g_per_cm3": 10.26, "volume_Å3_per_atom": 17.53, "magnetic_order": "none", "formation_energy_with_spin_orbit_eV_per_atom": -0.734, "band_gap_with_spin_orbit_eV": 0.0, "states_at_fermi_level_with_spin_orbit_per_eV_per_atom": 0.75, "dimensions_of_bonding": 3, "is_polar": false, "nearest_neighbours_Å": {"Zr–Ni": 2.69, "Zr–Ir": 2.72}, "neighbours": {"Zr1": "4 Ni (2 at 2.69, 1 at 2.71 and 1 at 2.84 Å), 3 Ir (2 at 2.72 and 1 at 2.84 Å) and 8 Zr at 3.31 to 3.58 Å", "Zr2": "4 Ir (2 at 2.74, 1 at 2.77 and 1 at 2.84 Å), 3 Ni (2 at 2.75 and 1 at 2.86 Å) and 8 Zr at 3.31 to 3.50 Å", "Ni": "7 Zr at 2.69 to 2.86 Å and 3 Ir (2 at 2.74 and 1 at 3.23 Å)", "Ir": "7 Zr at 2.72 to 2.84 Å and 3 Ni (2 at 2.74 and 1 at 3.23 Å)"}, "lowest_mixture_of_other_formulas": [{"formula": "ZrIr", "space_group": "Cmcm", "share_of_atoms": 0.5, "formation_energy_eV_per_atom": -0.972, "structure_is_from": "the Materials Project"}, {"formula": "ZrNi", "space_group": "Cmcm", "share_of_atoms": 0.5, "formation_energy_eV_per_atom": -0.456, "structure_is_from": "the Materials Project"}], "energy_above_that_mixture_meV_per_atom": -22}, "structure": {"cell": {"a": 5.297, "b": 4.189, "c": 6.632, "beta": 107.61}, "sites": [["Zr", "2e", 0.213, 0.25, 0.4317], ["Zr", "2e", 0.2227, 0.25, 0.933], ["Ni", "2e", 0.6766, 0.25, 0.3008], ["Ir", "2e", 0.6743, 0.25, 0.7873]], "relaxed_in": "r²SCAN", "before_relaxation": {"source": "a calculated one from the Open Quantum Materials Database", "space_group": "P2_1/m", "cell": {"a": 5.307, "b": 4.22, "c": 6.672, "beta": 107.61}, "sites": [["Zr", "2e", 0.212, 0.25, 0.4312], ["Zr", "2e", 0.2208, 0.25, 0.9329], ["Ni", "2e", 0.6768, 0.25, 0.3006], ["Ir", "2e", 0.6731, 0.25, 0.7875]]}}, "notes_on_the_results": {"notes": ["Another structure of this formula, one built by analogy with a form of NiIrGe₂, in space group Pmn2_1, lies 6 meV per atom above the crystal.", "No lower state came from starting with parallel or opposed spins."]}, "run_times": {"relaxation_and_ground_state": ["The learned potential PET-OMat, first guess at the structure, which DFT may not use (8 atoms): 6 s on 4 vCPUs (AMD EPYC).", "r²SCAN single point, 9 runs (8 atoms): from 9 s (240 k-points, light settings) to 76 s (240 k-points, spin-polarised, light settings) on 4 vCPUs (Intel Xeon), summing to 6.1 min.", "r²SCAN single point, 3 runs: from 11 s (8 atoms, 616 k-points) to 16 s (16 atoms, 120 k-points, spin-polarised, light settings) on 16 vCPUs (AMD EPYC), summing to 43 s.", "r²SCAN relaxation (8 atoms, 294 k-points, 7 steps): 16 s on 16 vCPUs (AMD EPYC).", "r²SCAN single point with band energies (8 atoms, 300 k-points, bands at 420 k-points): 11 s on 16 vCPUs (AMD EPYC).", "r²SCAN single point with density of states (8 atoms, 150 k-points, 1,200-point k-mesh for the density of states): 5 s on 16 vCPUs (AMD EPYC).", "r²SCAN+SOC single point with density of states (8 atoms, 150 k-points, 1,200-point k-mesh for the density of states): 68 s on 16 vCPUs (Intel Xeon).", "Together these used 63 vCPU-minutes."]}}